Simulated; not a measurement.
{"material": "amorphous Si₂₄Se₅₀Te₂₆", "nominal_atomic_percent": {"Se": 50.0, "Si": 24.0, "Te": 26.0}, "how_its_cells_were_made": "A learned potential (a NEP) cooled 6 melts of about 100 atoms (starting temperature 1200 K) at 0.7 K/ps, under 0.3 GPa, and another, PET-MAD, annealed them. VASP, in r²SCAN+rVV10 without spin, then relaxed each glass's atoms and volume at 0 K. The melts were cooled under a load, which was chosen to bring six trial glasses near their measured densities. So fast a quench leaves more disorder than a real glass has, and the composition may really crystallise or unmix.", "cell": "Number 6 of 6. One cell's values scatter about the glass's.", "atoms_in_the_cell": {"Se": 50, "Si": 24, "Te": 26}, "structure": {"method": "A learned potential's quench, last relaxed in r²SCAN+rVV10 by our DFT code.", "cubic_cell_side_angstrom": 14.918, "positions_angstrom": {"Se": [[1.35, 1.13, 7.64], [7.82, 6.52, 13.31], [8.56, 2.65, 10.88], [9.34, 13.67, 1.11], [8.21, 6.63, 9.46], [5.89, 8.93, 11.51], [14.81, 13.04, 8.87], [8.64, 14.66, 8.48], [14.13, 0.95, 10.95], [12.66, 3.84, 4.66], [14.78, 4.04, 8.91], [8.02, 10.76, 8.97], [14.7, 4.72, 1.66], [9.69, 9.1, 11.79], [5.69, 1.97, 13.43], [2.52, 11.72, 6.7], [2.32, 6.51, 10.26], [10.41, 4.49, 1.67], [8.71, 13.6, 4.75], [5.53, 4.55, 10.78], [6.85, 3.82, 2.36], [7.37, 3.18, 7.61], [3.61, 4.19, 7.84], [2.59, 2.68, 11.21], [11.68, 7.21, 3.53], [14.4, 13.5, 5.23], [11.16, 5.68, 11.82], [11.25, 4.94, 8.25], [7.63, 1.86, 5.65], [5.44, 0.75, 9.9], [11.95, 14.21, 13.31], [5.75, 13.31, 6.49], [0.96, 4.34, 5.44], [1.32, 9.81, 9.43], [6.48, 10.75, 3.57], [5.72, 6.05, 4.83], [1.09, 1.39, 3.16], [9.29, 1.87, 14.29], [8.15, 7.43, 2.31], [4.79, 8.96, 7.86], [11.6, 8.38, 9.19], [9.14, 5.08, 5.2], [11.11, 7.91, 14.9], [2.09, 8.8, 12.91], [14.66, 5.71, 12.93], [3.08, 4.73, 2.56], [4.45, 11.76, 10.01], [12.69, 1.42, 1.51], [4.26, 2.35, 4.82], [0.62, 2.19, 14.35]], "Si": [[10.28, 6.77, 1.78], [2.29, 3.16, 3.99], [3.37, 4.52, 10.07], [1.52, 3.42, 7.44], [9.98, 7.2, 13.06], [5.91, 10.07, 9.51], [7.83, 7.79, 11.39], [13.36, 13.65, 7.23], [14.43, 1.79, 8.83], [5.02, 4.2, 3.65], [0.57, 11.14, 7.75], [7.62, 14.65, 6.43], [7.46, 1.57, 9.21], [3.27, 10.53, 8.51], [4.86, 2.45, 11.35], [9.77, 14.56, 13.99], [7.78, 1.41, 12.66], [1.82, 6.58, 12.5], [14.74, 2.42, 1.56], [7.61, 5.61, 3.61], [10.5, 6.45, 9.75], [0.83, 4.47, 14.53], [7.17, 11.95, 5.28], [10.96, 5.04, 3.83]], "Te": [[11.98, 1.42, 3.97], [2.63, 8.64, 1.39], [3.26, 14.25, 12.69], [0.71, 13.13, 12.71], [3.12, 14.31, 0.52], [2.71, 9.72, 3.97], [11.47, 12.26, 10.12], [11.32, 12.18, 7.22], [12.28, 1.02, 7.68], [5.79, 11.24, 14.69], [11.64, 0.03, 10.73], [8.08, 13.85, 12.27], [13.29, 10.52, 2.76], [8.19, 9.99, 6.55], [14.41, 8.25, 1.28], [5.34, 8.72, 0.73], [13.93, 9.76, 6.21], [5.22, 12.73, 2.01], [12.47, 11.62, 0.38], [12.75, 6.98, 7.31], [1.49, 11.81, 0.12], [14.69, 9.64, 13.79], [12.13, 12.99, 4.17], [9.66, 11.26, 0.35], [3.19, 5.27, 14.14], [1.16, 8.1, 5.54]]}}, "density": {"method": "The volume that VASP's r²SCAN+rVV10 gave after the learned potential's quench.", "known_error": "It was about 4% under the measured density in 32 chalcogenide glasses and films.", "g_per_cm3": 3.97}, "thermal_conductivity": {"method": "Calculated by the harmonic theory of Allen and Feldman, in r²SCAN+rVV10 without spin, by our plane-wave PAW DFT code. That relaxed the cell's atoms again at its volume, to 0.003 eV/Å, and found its force constants by perturbation theory, at 300 eV and Γ. They were interpolated to 4×4×4 wavevectors. The long-ranged forces of the Born charges are left out in this cell, where the filled and empty levels at that k-point, which may be a defect's, lie within 0.5 eV, and the levels there are smeared by 0.05 eV. A mode's diffusivity sums its couplings to the others by the heat flux, and we gave that sum's delta function a Gaussian's standard deviation of 0.4 meV, which is four spacings of the lower half of the modes. The modes have Bose–Einstein statistics, and the structure is frozen at every temperature. Anharmonicity, the long free paths of sound waves, any electrons' heat and a film's interfaces are left out.", "known_error": "It usually reads low, and it failed its check on changes. For about 35 chalcogenide glasses and films at room temperature, it gave a median of about 0.75 of the measured value, and 0.6 to 1.15 for eight in ten. Most bulk selenides read about 0.7, as did Ge₂Sb₂Te₅, the best-measured film, while one laboratory's films and two Te-rich glasses mostly read high. It followed the changes among bulk Ge–Ga–Se glasses, but among like tellurides it did worse than assuming none. Other temperatures are unchecked, and many such glasses soften or crystallise below 600 K.", "cautions": ["Some of these results are doubtful; see the notes after them."], "at_300_k_w_per_m_k": 0.116, "along_x_y_and_z_at_300_k_w_per_m_k": [0.131, 0.0891, 0.128], "by_temperature_w_per_m_k": {"100 K": 0.104, "150 K": 0.11, "200 K": 0.113, "250 K": 0.115, "300 K": 0.116, "400 K": 0.118, "500 K": 0.118, "600 K": 0.119}, "notes_on_the_results": {"cautions": ["In this cell, some interpolated modes away from Γ are imaginary, and are left out."]}}, "run_times": ["r²SCAN+rVV10 relaxation, perturbation theory and Allen–Feldman sums in our DFT code (100 atoms): 1,209 s on 16 vCPUs (AMD EPYC)."]}